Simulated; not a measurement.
{"formula": "Sn2TeS", "space_group": "Pmc2_1", "property": "band gap under pressure", "method": {"name": "r²SCAN+rVV10, from cells of slightly less and more volume with the shape and atoms relaxed, at 0 K", "program": "dft", "known_error": "In our tests of r²SCAN on nine mostly stiff crystals without moments, the gap's dE/d ln V was on average 1.0 eV from the measured one and its dE/dP 7 meV per GPa, though a soft crystal's error per GPa can be many times that."}, "notes": ["The slopes leave out spin–orbit coupling, which can change them."], "caution": "The crystal's structure or ground state is in some doubt; see the notes after the results.", "values": {"gap_slope_with_pressure_meV_per_GPa": -136, "gap_slope_with_log_volume_eV": 3.79, "least_direct_gap_slope_with_log_volume_eV": 1.89, "hydrostatic_bulk_modulus_GPa": 27.8}, "structure": {"cell": {"a": 4.171, "b": 4.746, "c": 11.67}, "sites": [["Sn", "2a", 0, 0.0867, 0], ["Sn", "2b", 0.5, 0.3111, 0.2374], ["Te", "2a", 0, 0.2542, 0.7498], ["S", "2b", 0.5, 0.252, 0.4581]], "relaxed_in": "r²SCAN+rVV10", "starting_structure": "a calculated one from the Open Quantum Materials Database"}, "ground_state": {"method": "r²SCAN+rVV10", "program": "dft", "energy_above_hull_meV_per_atom": 43, "band_gap_eV": 0.33, "band_gap_with_spin_orbit_eV": 0.31, "magnetic_order": "none"}, "notes_on_the_results": {"notes": ["With 1% less and more volume (steps of 0.01 in ln V), and the shape and atoms relaxed, the pressure changes by +0.29 and −0.27 GPa, which is a bulk modulus of 27.8 GPa. Each 1% of volume changes a by 0.08%, b by 0.61% and c by 0.30%.", "The r²SCAN+rVV10 gap changes by −36 meV when squeezed and by +40 meV when stretched, so dE/d ln V is 3.79 eV and dE/dP is −136.3 meV per GPa.", "The least direct gap changes by −18 meV when squeezed and by +20 meV when stretched, so its dE/d ln V is 1.89 eV and its dE/dP is −68.2 meV per GPa.", "The remaining notes are on the crystal's structure and ground state.", "In r²SCAN+rVV10, a gap as narrow as this crystal's is often half the real one, or less."]}, "run_times": {"this_property": ["r²SCAN+rVV10 relaxation in a fixed cell, 6 runs (8 atoms, 168 k-points): from 12 s (1 step) to 33 s (6 steps) on 16 vCPUs (Intel Xeon), summing to 2.0 min.", "r²SCAN+rVV10 single point with band energies, 3 runs (8 atoms, 100 k-points, bands at 37 k-points): 25 to 29 s each on 4 vCPUs (Intel Xeon), summing to 82 s.", "Together these used 37 vCPU-minutes."]}}